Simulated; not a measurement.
{"step": "Si2Cl6* → 2 SiCl3*", "face": "NbSi₂(10-12)", "about": "Part of a network of reactions for the thermal atomic layer deposition of NbSi2 on itself. The slab was cut from the crystal at rev-vdW-DF2's lattice (a = 4.810, c = 6.607 Å), and is 7.6 Å thick, with its lowest 52% of atoms held and Si outermost. In rev-vdW-DF2 it had the lowest surface energy, by only 1 to 3%, of 24 endings of 6 low-index faces that aren't polar, each in its smallest cell, at chemical potentials midway between those of the film's equilibria with its two neighbouring solids. In rev-vdW-DF2's tests of this slab with Cl, CO and an adatom, a finer k-mesh than the energies' moved an energy of adsorption by up to 0.006 eV (0.5%), a wider cell (where the site was the same) by 0.01 eV (1.0%), and more held layers by 0.03 eV (2.5%), where the percentages are of those energies' mean size.", "method": "Plane-wave PAW DFT in our DFT code. rev-vdW-DF2 made the structures and vibrations, from starts that learned potentials proposed, and r²SCAN+rVV10, optB88-vdW and RPBE are single points on those structures. optB88-vdW is close kin to rev-vdW-DF2, so their agreement shows little, and RPBE has no dispersion, so it binds large fragments too weakly. A star marks what is adsorbed. Each fragment is alone in its cell on a clean face, where a film that grows is crowded and rough. Energies are electronic, with no zero-point energy unless they say so. The slab is Nb27Si60, with its lowest 45 atoms held, in a cell of 1.53 nm² by 27.5 Å, with a dipole correction. Its k-mesh is 2×2 shifted for structures and 3×3 shifted for energies, which are extrapolated from a Gaussian smearing of 0.2 eV. Each energy had a search for lower electronic states. rev-vdW-DF2's also tested for a magnet, and the other methods have spin only where it found one. Wavenumbers are with the slab held still, so by the reduced mass the stretch of a bond to one of its atoms is too low, by up to about half where that atom is much the lighter. Reactants and products are each at their lowest found, and apart, from runs that aren't among those timed here. For a metal complex that any cycle doses, a whole silane, H2, O2, O3 and N2O, that is only among the forms in which it lands from the gas. Free molecules and solids were relaxed in rev-vdW-DF2 too, in cells and meshes of their own, and each method has one cutoff for them and the slab. Atoms count as bonded within 1.22 times the sum of their covalent radii plus 0.1 Å, and hollows of different stacking aren't told apart.", "search": "The learned potential PET-MAD began 36 scans and 80 guesses with the bonds half made, and refined the lowest. Another learned potential climbed from 32 copies of the lowest tops. DFT tried 3 of the lowest paths, and a lower one may exist. Moves between sites and conformers are taken to be faster than the step. One calculator jumped between all these structures, which is the likely cause of any warning on its trajectory's energy.", "known_errors": ["Against 15 barriers of small molecules on Ru, Rh, Ir and NiAl, derived from measurements (three are those of functionals that match molecular beams, one of them RPBE), the mean absolute error was 0.41 eV (46% of the mean size) in rev-vdW-DF2, 0.50 (55%) in r²SCAN+rVV10, 0.35 (39%) in optB88-vdW and 0.16 (18%) in RPBE. On average rev-vdW-DF2 put the 7 from the gas 0.56 eV (77%) too low, the 5 splittings on the surface 0.29 eV (31%) too low and the 3 recombinations 0.28 eV (22%) too high. In rev-vdW-DF2, 29 differences between them of over 0.2 eV (0.87 on average) were 58% off, and 86% had the right sign. So rev-vdW-DF2 missed our pass mark (0.2 eV and 25%, with differences under 50% off and 85% right in sign). RPBE met it. Trends between faces are barely tested. No measured case had a halogen, a precursor or a large ligand, or was on Mo or a silicide.", "A random 162 steps were searched again on PET-MAD alone, about three times as hard and from another seed. In rev-vdW-DF2 its top was over 0.1 eV lower (about 14% of a typical barrier) in 24, and that much higher in 11. Only 10 of the lower ones were converged saddles that lead to the products, and those were at most 0.5 eV lower.", "As a test of the program alone, VASP made r²SCAN+rVV10 single points on the same structures for 1099 steps of smaller fragments without spin. Its barriers differed from our DFT code's by a mean 0.004 eV (0.6% of their mean size), and by at most 0.03."], "outcome": "On the lowest proposed path DFT couldn't converge this step's saddle, so the barrier is only an estimate, which may be too high or too low. The top is no stationary point: DFT relaxed it with its reacting coordinates held where PET-MAD's path was highest, and with springs on any other bond within the adsorbate that was about to part. Its distances from the slab were held too, as a first relaxation slid away from that point or was otherwise unsound. ", "reaction_energy_eV": {"rev-vdW-DF2": -1.34, "r²SCAN+rVV10": -1.13, "optB88-vdW": -1.14, "RPBE": -0.58, "range": "0.76 eV, 73% of their mean size (0.21 eV without RPBE)", "signs": "agree"}, "in_rev-vdW-DF2": {"apart": {"Si2Cl6*": "no bond to the slab", "SiCl3*": "Si to 1 Nb; Cl to 1 Nb"}, "at_the_top": {"bonds_to_the_slab_Å": {"Cl6–Nb(s)": [2.73]}, "own_bonds_Å": {"Cl1–Si2": 2.05, "Si2–Cl3": 2.05, "Si2–Cl4": 2.04, "Si2–Si5": 2.44, "Si5–Cl6": 2.12, "Si5–Cl7": 2.05, "Si5–Cl8": 2.04}, "bader_charge_e": -0.19, "bader_charges_e": {"Cl1": -0.73, "Si2": 2.18, "Cl3": -0.74, "Cl4": -0.71, "Si5": 2.02, "Cl6": -0.75, "Cl7": -0.71, "Cl8": -0.74}, "work_function_eV": {"clean": 4.98, "with_it": 4.8}, "d_band_centre_of_the_bonded_atoms_when_clean_eV": 0.64, "largest_move_of_a_slab_atom_Å": 0.14, "wavenumbers_cm-1": "13 19 34 38 46 57 69 73 89 113 121 128 164 177 184 209 221 297 410 495 527 563 568 576"}}, "notes": ["Si2Cl6* is taken as it lands from the gas, with no full bond from its Si to the slab. A form with one may be much lower, and may be the one in which it lands on another face.", "In RPBE the reactant lies above the free molecule at this structure, so that method's rates here mean little."], "run_times": ["a search for a fragment's poses with the learned potential PET-MAD (95 atoms): 624 s on 16 vCPUs (AMD EPYC).", "a search for a step's saddles with the learned potential PET-MAD (95 atoms): 5,091 s on 16 vCPUs (AMD EPYC).", "rev-vdW-DF2 search for a saddle and its ends in our DFT code, with the learned potential PET-MAD choosing the steps (95 atoms): 6,479 s on 16 vCPUs (AMD EPYC).", "rev-vdW-DF2 relaxation of a slab in our DFT code (87 atoms): 33 s on 16 vCPUs (AMD EPYC).", "rev-vdW-DF2 single point on a slab in our DFT code, with a search for lower electronic states, 3 runs (87 to 95 atoms): 26 to 355 s each on 16 vCPUs (AMD EPYC).", "r²SCAN+rVV10 single point on a slab in our DFT code, with a search for lower electronic states, 2 runs (87 to 95 atoms): 147 to 167 s each on 16 vCPUs (AMD EPYC).", "optB88-vdW single point on a slab in our DFT code, with a search for lower electronic states, 2 runs (87 to 95 atoms): 63 to 80 s each on 16 vCPUs (AMD EPYC).", "RPBE single point on a slab in our DFT code, with a search for lower electronic states, 2 runs (87 to 95 atoms): 49 to 59 s each on 16 vCPUs (AMD EPYC).", "searches for saddles and their ends with a learned potential, and not DFT (95 atoms): 23 s on one shared H100.", "rev-vdW-DF2 relaxation of a held top in our DFT code, with the learned potential PET-MAD choosing the steps (95 atoms): 134 s on 16 vCPUs (AMD EPYC).", "rev-vdW-DF2 force constants of an adsorbate by finite differences in our DFT code, 2 runs (95 atoms): 544 to 576 s each on 16 vCPUs (AMD EPYC)."]}